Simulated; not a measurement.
{"material": "amorphous SiO₂/largely crystalline HfO₂ with an oxide layer of 50% Eu and 50% Lu, at 10.9×10¹⁴ cations/cm²", "family": "thinner and thicker dipole layers between amorphous silica and largely crystalline hafnia", "design": {"dopant": "Eu", "codopant": "Lu", "share": 50, "cations": 12}, "added_cations_1e14_per_cm2": {"Eu": 5.44, "Lu": 5.44}, "method": "Learned potentials made this structure. NEP89 quenched the two films, and PET-MAD relaxed them, and then, with every mass set to 25 u, melted the middle of the stack at 5000 K, held it at 3200 K for 4.5 ps, cooled it to 1400 K in 9 ps and then to 100 K, and relaxed it. r²SCAN in VASP at 420 eV (PAW, Γ point, dipole correction) then relaxed it for up to 12 steps, towards 0.12 eV/Å. Atoms tagged 0 stayed where the potentials put them, and those tagged 2 moved as one body. A threshold shift is the vacuum step of a blank, which is the same stack with a layer of HfO₂, less this stack's. The learned potential is poor for open 4f shells, so it melted Y in place of Eu, and only the DFT relaxation tells the two apart. There Eu is trivalent, with its 4f electrons held in the core, so their levels are left out of the gap. Our DFT code has no PAW file of Eu, Gd or Yb with 4f in the core, so VASP calculated these cells. The undoped ones are our DFT code's. The blank's layer has as many cations as this one. What HSE06 adds to the blank is taken from a blank with eight. No cell was tested for whether bonds still join the silica to the hafnia.", "check_against_measurements": "At this dose the method failed its check. With La, Al and Y, mean shifts from the blank were 0.37 V off, where predicting no shift gives 0.29, though the three came out in the measured order. From the stack with no layer, which wasn't the check's zero, they were 0.20 V off. The measured values were interpolated or scaled from other doses, and the other elements and quantities are unchecked at this one. No measured shift was compared for Eu. No measured shift was compared for Lu.", "limits": "There is no silicon channel, gate metal or fixed charge, and the layer was put at the interface by hand. The potentials have no explicit long-range electrostatics. PET-MAD's energies favour large dipoles more than r²SCAN's do, so it probably exaggerates differences between layers. The slab's free faces can set its gap. The melt's height is fixed by an assumed volume for each oxide, which the added thickness mostly repeats.", "note": "This is one small glass. Its step scatters from glass to glass by 0.6 to 1.2 V, depending on the layer, so only the mean of many is a prediction. A state's shares are of its weight inside VASP's PAW spheres, and another division would give other shares.", "zero_of_the_shifts": "The blank only adds HfO₂ to HfO₂, which should shift nothing, yet its vacuum step lies 0.41 ± 0.05 V from that of the stack with no layer, for an unknown cause. So the zero of these shifts is unsure by about that much, and those from the blank were mostly more negative than the measured ones.", "threshold_shift_of_all_cells_V": {"mean": -0.545, "standard_error": 0.083, "cells": 128, "mean_from_the_stack_with_no_layer": -0.135}, "r2SCAN": {"vacuum_step_hafnia_less_silica_eV": -0.251, "slab_gap_eV": 3.73, "highest_filled_state_shares": {"O": 0.87, "Si": 0.0, "Hf": 0.12, "Lu": 0.0, "Eu": 0.01}, "lowest_empty_state_shares": {"O": 0.15, "Si": 0.04, "Hf": 0.0, "Lu": 0.02, "Eu": 0.79}, "threshold_shift_V": -1.526, "largest_force_left_eV_per_angstrom": 0.91, "dopants": {"Eu": {"effective_coordination_number": 5.13, "oxygen_bond_angstrom": 2.309, "share_of_its_oxygens_on_Si": 0.41, "share_of_its_oxygens_on_Hf": 0.56}, "Lu": {"effective_coordination_number": 5.06, "oxygen_bond_angstrom": 2.204, "share_of_its_oxygens_on_Si": 0.56, "share_of_its_oxygens_on_Hf": 0.48}}, "Si_O_Si_bridges": 38, "oxygens_on_one_Si": 20, "O_O_bonds": 0}, "structure_from_the_learned_potentials": {"cell_angstrom": [10.5, 10.5, 30.0], "elements": "O Si O Si O O O O O O Si O Si O O O O Si O Si O O O Si O O Si O O O O Si Si Si O O Si O Si O O O O O O O Si Si Si O Si O Si Si O Si O O O O Si O Si Si O O O O O O Si O O Hf O O O O O O O Hf O O Hf O O Hf Hf Hf Hf O O O O O Hf O O O O O Hf O Hf Hf Hf O Hf O Hf Hf O O O Hf O Hf Hf O O O O Hf O O O O O O Hf O O Hf O O Hf O O Hf Hf O O O O O Lu O O Lu O O Eu Eu O O O O O O Lu O O Eu Eu Eu O Lu O Eu Lu Lu O O", "tags": "100011000101101101011011100110011111000111001110001001111000010000000100112112122211122211122211212112212121122112112112212212222112221121122211111111111111111111111111111111", "positions_angstrom": [[1.055, 3.748, 9.412], [8.499, 0.38, 6.25], [6.005, 5.307, 7.842], [9.253, 5.872, 6.785], [5.626, 5.979, 14.034], [6.819, 3.626, 9.849], [2.183, 1.842, 8.03], [8.112, 10.235, 7.693], [0.698, 2.908, 6.11], [6.261, 8.978, 9.177], [9.8, 2.844, 6.957], [7.636, 6.511, 10.349], [0.993, 2.171, 9.083], [5.594, 0.103, 7.223], [4.751, 5.008, 11.729], [8.408, 2.443, 11.362], [1.512, 9.627, 7.699], [4.4, 0.07, 14.942], [10.091, 1.973, 8.294], [9.069, 6.942, 9.688], [4.242, 4.231, 9.315], [7.318, 10.379, 5.238], [6.722, 1.016, 9.59], [3.629, 4.371, 10.811], [3.227, 9.662, 14.261], [7.854, 5.862, 5.952], [1.434, 7.113, 5.936], [9.829, 9.927, 12.551], [3.04, 8.427, 9.627], [1.994, 0.681, 5.67], [9.397, 4.352, 7.323], [10.343, 8.561, 11.943], [2.288, 1.465, 11.631], [0.838, 4.791, 10.611], [9.348, 7.53, 15.775], [3.154, 0.091, 11.381], [5.011, 2.874, 6.035], [5.503, 6.865, 5.734], [4.252, 7.87, 5.742], [4.226, 8.177, 11.866], [1.485, 8.543, 11.735], [1.166, 1.364, 10.447], [9.069, 6.907, 8.048], [4.816, 9.271, 5.026], [9.687, 8.225, 10.449], [10.058, 5.7, 10.155], [6.882, 5.158, 14.624], [2.5, 8.381, 8.091], [2.096, 2.129, 6.426], [8.59, 2.023, 6.227], [2.941, 8.982, 11.222], [5.71, 4.23, 5.454], [5.738, 3.947, 8.718], [10.459, 7.237, 14.59], [0.666, 5.826, 14.921], [6.946, 2.144, 10.763], [0.245, 4.218, 11.992], [1.685, 7.072, 7.555], [0.053, 6.23, 5.817], [9.991, 10.393, 5.944], [1.025, 9.971, 6.169], [6.968, 5.582, 16.198], [6.66, 10.376, 8.405], [6.28, 5.552, 6.241], [3.852, 8.416, 7.209], [5.303, 1.534, 5.153], [3.381, 3.003, 6.001], [5.571, 2.79, 7.579], [1.128, 8.597, 5.341], [3.152, 2.898, 11.437], [5.718, 0.02, 5.6], [2.946, 6.941, 5.25], [6.295, 0.157, 19.175], [9.972, 1.133, 20.708], [6.402, 9.106, 23.154], [3.182, 8.231, 20.004], [4.688, 0.49, 21.328], [6.4, 3.859, 23.155], [6.322, 1.743, 16.813], [8.152, 3.533, 24.966], [8.152, 8.785, 24.966], [4.65, 4.974, 23.448], [6.443, 3.557, 14.867], [9.815, 5.268, 19.203], [6.46, 6.243, 20.701], [9.901, 9.108, 23.15], [1.158, 1.091, 24.913], [8.15, 10.222, 23.44], [2.306, 9.106, 16.136], [2.818, 1.216, 20.847], [9.899, 6.352, 20.906], [9.904, 1.133, 22.959], [4.652, 1.091, 24.913], [2.898, 3.86, 23.156], [4.408, 3.7, 17.209], [5.93, 7.916, 19.895], [4.652, 10.221, 23.441], [3.42, 2.641, 19.655], [1.149, 3.531, 24.973], [3.349, 7.393, 15.809], [0.842, 0.236, 16.314], [6.401, 6.384, 22.964], [2.9, 7.637, 24.545], [8.144, 5.012, 21.3], [2.9, 2.384, 24.54], [2.84, 6.449, 20.668], [9.901, 2.387, 24.541], [8.304, 2.339, 21.07], [8.323, 3.735, 19.593], [1.147, 8.784, 24.967], [1.151, 4.972, 23.448], [9.739, 9.358, 16.982], [1.066, 8.425, 17.621], [2.904, 1.137, 22.953], [6.995, 5.332, 18.9], [1.522, 9.165, 19.514], [4.647, 3.531, 24.969], [7.478, 9.052, 19.637], [6.361, 3.742, 17.221], [9.904, 3.856, 23.154], [8.144, 1.094, 24.91], [1.188, 5.167, 21.306], [1.157, 6.344, 24.917], [1.15, 10.224, 23.44], [8.055, 10.356, 21.2], [2.906, 6.387, 22.961], [2.9, 9.112, 23.158], [9.901, 6.383, 22.963], [8.153, 6.343, 24.919], [2.728, 0.233, 19.047], [6.508, 1.309, 20.79], [6.399, 1.134, 22.954], [4.652, 8.781, 24.966], [6.402, 7.635, 24.545], [1.097, 2.306, 21.042], [2.621, 5.589, 18.899], [9.901, 7.639, 24.542], [4.639, 5.517, 21.23], [8.289, 7.535, 20.773], [6.399, 2.386, 24.538], [8.153, 4.973, 23.446], [4.651, 6.341, 24.923], [1.129, 10.303, 21.241], [0.818, 7.609, 20.567], [9.951, 2.489, 19.157], [8.332, 8.274, 17.997], [4.494, 1.422, 18.126], [5.765, 9.668, 14.768], [8.467, 3.694, 17.414], [4.695, 3.458, 13.44], [3.835, 0.044, 16.501], [9.958, 10.233, 18.968], [10.17, 2.235, 16.923], [8.483, 4.558, 11.647], [5.888, 2.222, 11.957], [2.33, 5.4, 10.797], [6.434, 2.817, 19.298], [0.811, 8.646, 14.799], [1.646, 1.624, 13.086], [4.778, 1.511, 14.407], [6.992, 1.21, 14.986], [10.069, 2.445, 14.75], [8.146, 5.158, 13.649], [2.826, 5.1, 16.576], [1.43, 3.809, 19.412], [8.682, 6.108, 17.407], [2.979, 4.138, 14.503], [0.958, 3.85, 13.998], [8.773, 0.187, 15.802], [5.562, 7.341, 10.182], [4.612, 7.824, 14.117], [0.16, 0.456, 14.181], [10.025, 7.309, 12.986], [1.25, 3.667, 17.141]]}, "structure_after_r2SCAN": {"cell_angstrom": [10.5, 10.5, 30.0], "elements": "O Si O Si O O O O O O Si O Si O O O O Si O Si O O O Si O O Si O O O O Si Si Si O O Si O Si O O O O O O O Si Si Si O Si O Si Si O Si O O O O Si O Si Si O O O O O O Si O O Hf O O O O O O O Hf O O Hf O O Hf Hf Hf Hf O O O O O Hf O O O O O Hf O Hf Hf Hf O Hf O Hf Hf O O O Hf O Hf Hf O O O O Hf O O O O O O Hf O O Hf O O Hf O O Hf Hf O O O O O Lu O O Lu O O Eu Eu O O O O O O Lu O O Eu Eu Eu O Lu O Eu Lu Lu O O", "tags": "100011000101101101011011100110011111000111001110001001111000010000000100112112122211122211122211212112212121122112112112212212222112221121122211111111111111111111111111111111", "positions_angstrom": [[1.1, 3.73, 9.439], [8.499, 0.38, 6.25], [6.005, 5.307, 7.842], [9.253, 5.872, 6.785], [5.826, 6.067, 13.709], [6.795, 3.635, 9.849], [2.183, 1.842, 8.03], [8.112, 10.235, 7.693], [0.698, 2.908, 6.11], [6.28, 8.973, 9.158], [9.8, 2.844, 6.957], [7.721, 6.497, 10.39], [0.992, 2.161, 9.09], [5.594, 0.103, 7.223], [4.843, 4.968, 11.55], [8.774, 2.49, 10.89], [1.512, 9.627, 7.699], [4.377, 0.097, 14.591], [10.091, 1.973, 8.294], [9.123, 6.916, 9.668], [4.201, 4.234, 9.199], [7.318, 10.379, 5.238], [6.736, 1.026, 9.579], [3.644, 4.354, 10.711], [3.266, 9.605, 13.934], [7.854, 5.862, 5.952], [1.434, 7.113, 5.936], [9.708, 9.873, 12.359], [3.064, 8.407, 9.599], [1.994, 0.681, 5.67], [9.397, 4.352, 7.323], [10.363, 8.568, 11.75], [2.388, 1.441, 11.554], [0.883, 4.786, 10.629], [9.366, 7.529, 15.402], [3.286, 0.101, 11.256], [5.011, 2.874, 6.035], [5.503, 6.865, 5.734], [4.252, 7.87, 5.742], [4.26, 8.133, 11.778], [1.5, 8.664, 11.633], [1.215, 1.321, 10.424], [9.069, 6.907, 8.048], [4.816, 9.271, 5.026], [9.783, 8.265, 10.238], [10.124, 5.698, 10.141], [6.919, 5.192, 14.503], [2.5, 8.381, 8.091], [2.096, 2.129, 6.426], [8.59, 2.023, 6.227], [2.998, 8.996, 11.17], [5.71, 4.23, 5.454], [5.738, 3.947, 8.718], [10.515, 7.193, 14.278], [0.723, 5.811, 14.703], [7.204, 2.157, 10.668], [0.339, 4.228, 12.029], [1.685, 7.072, 7.555], [0.053, 6.23, 5.817], [9.991, 10.393, 5.944], [1.025, 9.971, 6.169], [6.81, 5.598, 16.076], [6.66, 10.376, 8.405], [6.28, 5.552, 6.241], [3.852, 8.416, 7.209], [5.303, 1.534, 5.153], [3.381, 3.003, 6.001], [5.571, 2.79, 7.579], [1.128, 8.597, 5.341], [3.297, 2.84, 11.331], [5.718, 0.02, 5.6], [2.946, 6.941, 5.25], [6.258, -0.071, 18.78], [9.951, 0.919, 20.325], [6.364, 8.851, 22.746], [3.134, 8.052, 19.785], [4.666, 0.235, 20.929], [6.361, 3.605, 22.747], [6.266, 1.682, 16.441], [8.114, 3.278, 24.558], [8.114, 8.53, 24.559], [4.612, 4.719, 23.041], [6.425, 3.605, 14.655], [9.776, 5.041, 18.832], [6.412, 6.008, 20.336], [9.862, 8.853, 22.743], [1.12, 0.836, 24.506], [8.112, 9.968, 23.033], [2.297, 9.105, 15.803], [2.811, 0.946, 20.442], [9.842, 6.131, 20.516], [9.866, 0.878, 22.552], [4.614, 0.836, 24.505], [2.86, 3.606, 22.748], [4.344, 3.602, 16.935], [5.847, 7.641, 19.485], [4.614, 9.966, 23.034], [3.422, 2.385, 19.283], [1.111, 3.276, 24.566], [3.433, 7.42, 15.54], [0.826, 0.127, 15.941], [6.363, 6.129, 22.556], [2.862, 7.382, 24.137], [8.118, 4.769, 20.924], [2.862, 2.13, 24.133], [2.794, 6.244, 20.346], [9.863, 2.132, 24.134], [8.272, 2.083, 20.684], [8.274, 3.519, 19.249], [1.108, 8.53, 24.56], [1.113, 4.717, 23.04], [9.706, 9.242, 16.67], [1.056, 8.303, 17.221], [2.865, 0.883, 22.546], [6.932, 5.067, 18.6], [1.514, 8.942, 19.144], [4.609, 3.276, 24.561], [7.377, 8.785, 19.261], [6.275, 3.682, 16.97], [9.866, 3.602, 22.747], [8.106, 0.84, 24.503], [1.143, 4.948, 20.916], [1.119, 6.089, 24.51], [1.112, 9.969, 23.032], [8.0, 10.096, 20.794], [2.867, 6.132, 22.553], [2.861, 8.857, 22.751], [9.862, 6.128, 22.556], [8.115, 6.088, 24.511], [2.738, -0.023, 18.633], [6.491, 1.055, 20.414], [6.361, 0.879, 22.547], [4.614, 8.526, 24.559], [6.364, 7.38, 24.138], [1.094, 2.044, 20.638], [2.578, 5.446, 18.554], [9.863, 7.385, 24.135], [4.583, 5.282, 20.841], [8.212, 7.287, 20.384], [6.361, 2.131, 24.131], [8.115, 4.718, 23.038], [4.613, 6.086, 24.515], [1.101, 10.058, 20.844], [0.728, 7.371, 20.079], [9.913, 2.321, 18.814], [8.334, 8.104, 17.658], [4.568, 1.249, 17.783], [5.791, 9.749, 14.438], [8.374, 3.547, 17.057], [4.771, 3.486, 13.253], [3.808, 0.056, 16.135], [9.974, 10.115, 18.577], [10.016, 2.044, 16.576], [8.574, 4.546, 11.724], [6.46, 2.301, 12.11], [2.377, 5.396, 10.783], [6.386, 2.579, 18.961], [0.904, 8.568, 14.416], [1.73, 1.578, 13.003], [4.716, 1.534, 14.042], [7.0, 1.2, 14.63], [9.902, 2.336, 14.353], [8.357, 5.171, 13.816], [2.875, 5.18, 16.276], [1.429, 3.585, 19.0], [8.807, 5.925, 16.974], [3.066, 4.19, 14.203], [1.018, 3.745, 14.049], [8.742, 0.112, 15.536], [5.59, 7.226, 10.105], [4.732, 7.849, 13.94], [0.135, 0.422, 13.874], [10.05, 7.232, 12.683], [1.144, 3.587, 16.495]]}, "run_times": ["melt and quench of 2 cells with the learned potential PET-MAD, 64 runs (174 atoms): 2,977 to 5,186 s each on 4 vCPUs (AMD EPYC, Intel Xeon).", "r²SCAN relaxation in VASP, 128 runs (174 atoms): 2,202 to 7,858 s each on 16 vCPUs (AMD EPYC, Intel Xeon).", "HSE06 single point in VASP, 4 runs (174 atoms): 1,638 to 2,605 s each on 16 vCPUs (AMD EPYC, Intel Xeon)."]}